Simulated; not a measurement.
{"formula": "SrTiO3", "space_group": "Imma", "property": "point defect", "of": {"defect": "Cl on O's site", "site": ["O", "8g", 0.25, 0.5115, 0.25]}, "method": {"name": "HSE06 supercell at one k-point, with the atoms held where r²SCAN left them after a search in PBEsol, and corrected for its size", "program": "VASP 6.6.1, with our DFT code for the band gap and the permittivities, and pydefect 0.10.1 for the correction"}, "notes": ["Only the nearest neighbours are listed, so longer bonds may be left out.", "A shallow level's depth isn't the hybrid's own, since the model takes its mass and permittivity from the study in r²SCAN. In such a compound of Ti, HSE06's gap may be too wide as well as too narrow, and the levels' depths err with it.", "The remaining notes are on the crystal's structure and ground state.", "The gap in r²SCAN is typically 20 to 30% too narrow, by our tests."], "caution": "Some of these results are doubtful; see the notes after them.", "structure": {"cell": {"a": 5.522, "b": 7.805, "c": 5.53}, "sites": [["Sr", "4e", 0, 0.25, 0.5003], ["Ti", "4a", 0, 0, 0], ["O", "4e", 0, 0.25, 0.0228], ["O", "8g", 0.25, 0.5115, 0.25]], "relaxed_in": "r²SCAN", "starting_structure": "a calculated one from the Open Quantum Materials Database"}, "values": {"host_band_gap_eV": 3.38, "stable_charges": [1, 0], "transition_levels": [{"charges": "+1/0", "above_valence_band_eV": 3.38, "below_conduction_band_eV": 0.0, "kind": "shallow donor"}]}, "ground_state": {"method": "r²SCAN", "program": "our DFT code", "energy_above_hull_meV_per_atom": 0, "magnetic_order": "none"}, "notes_on_the_results": {"notes": ["By its imaginary polar vibration the perfect crystal would distort at 0 K, and these numbers are for the undistorted form.", "Charges from +1 to −1 were calculated, in a supercell of 60 atoms whose images lie 9.6 Å apart. There, at one mean-value k-point, away from Γ, VASP relaxed ten defect structures with PBEsol, and then, with r²SCAN, the best at each charge that the defect held. A relaxation stops, often at its first step in the second functional, once it is predicted to gain under 4 meV more in the first or 8 meV in the second, and that gain is counted. One that runs out of steps may have up to 50 meV left. The size correction (after Kumagai and Oba) uses a static permittivity taken as over 200. In our DFT code's perturbation theory with r²SCAN a polar vibration is imaginary, at 91i cm⁻¹, so the crystal has no static permittivity of its own, and that vibration is taken as real and very soft. Of two sites it is on the one that is lowest at a charge of +1, by 0.20 eV in PBEsol. Its other charges were started only there, and on another site its levels may differ.", "VASP then ran HSE06 on two of the defect's structures and on the perfect cell, with the atoms held. Those are the states that were stable in r²SCAN or might become so, and the hybrid hasn't tested any other charge. The valence-band top is the perfect cell's highest level, moved by r²SCAN's step from its k-point to the true top, and the gap of 3.4 eV is HSE06's by our DFT code.", "As the Fermi level rises through the gap, the defect's charge goes from +1 to 0. (+1/0) is shallow: no deeper state of its electron was found, and a hydrogen-like model with a calculated band mass of 0.85 free-electron masses binds it by under 0.01 eV. No negative state was found to be stable in the gap.", "Counting from the valence-band top, the study from r²SCAN's energies, in the same gap, has (+1/0) shallow, under 0.01 eV from the conduction-band bottom by a hydrogen-like model.", "At a charge of +1, it has 2 Ti at 2.32 Å, 4 Sr at 2.75 to 3.07 Å and 2 O at 2.82 Å, where O had 2 Ti at 1.96 Å, 4 Sr at 2.70 to 2.83 Å and 2 O at 2.77 Å, and lies 0.3 Å off the site.", "In HSE06 some of the charge is in a band at a charge of 0, so that state is left out.", "At a charge of −1 the extra electrons spread widely from each of the search's usual starting structures that settled in PBEsol, whose conduction band lies too low. So three distorted starting structures were relaxed again at a k-point where that band lies 0.10 eV higher. None gave a settled structure with those electrons localised in the gap. A DX centre isn't ruled out.", "These further numbers aren't settled. A state at a charge of 0 isn't counted, since some of the charge is in a band. If it is counted, then by HSE06's own states, at +1 and 0, (+1/0) lies 0.11 eV inside the conduction band. The energy of so spread an electron depends on the cell. At its one k-point, the perfect crystal's lowest empty level lies 0.35 eV above the conduction-band bottom, and the electron gains up to 0.18 eV by exchange with itself.", "The remaining notes are on the crystal's structure and ground state.", "The crystal's relaxation began in space group Pnma with 20 atoms in the primitive cell, and ended within 0.03 Å of the higher symmetry of space group Imma."], "on_the_method": {"known_error": "Twenty donors' levels were 0.13 eV from measured ones on average, but the eight deeper than 0.1 eV were 0.3 off and the worst 1.2."}}, "run_times": {"this_property": ["Our DFT code, r²SCAN single point, 2 runs (10 atoms): 5 s (4×4×4 k-mesh) and 11 s (300 k-points) on 4 vCPUs (Intel Xeon).", "Our DFT code, HSE06 single point with band energies (10 atoms, 4×4×4 k-mesh, bands at 4 k-points): 26 s on 16 vCPUs (Intel Xeon).", "Our DFT code, r²SCAN single point with band energies (10 atoms, 6×6×6 k-mesh, bands at 4 k-points): 8 s on 4 vCPUs (Intel Xeon).", "Our DFT code, r²SCAN DFPT Γ-point phonons, permittivity and Born charges with their ground state (10 atoms, 5×5×5 k-mesh, further k-points of its own for the field's response): 18 s on 16 vCPUs (AMD EPYC).", "pydefect, finite-size charge corrections, 11 runs: 2 to 3 s each on 4 vCPUs, summing to 24 s.", "Its runs, timed or not, include those on the perfect crystal, and the semilocal search for the defect's structures."]}}